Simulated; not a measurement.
{"formula": "Tm5Si2Sb2", "space_group": "Cmce", "property": "optical response and colour of a metal", "method": {"name": "r²SCAN", "program": "our DFT code", "known_error": "In our tests on 21 metals, its reflectance near 633 nm missed the measured one by 4 percentage points in the median, but by 19 to 28 in copper, TiN and AuAl₂, and in an earlier test by 38 in VN."}, "notes": ["The spectrum is that of independent particles, without local fields or spin–orbit coupling. The free electrons' damping isn't calculated, but taken as 0.1 eV. The transitions between bands are smeared by 0.1 eV, and their lifetimes, which would smooth peaks and dips, are left out.", "A reflectance is a flat surface's at normal incidence, and the colour is that of its mirror reflection in daylight. They and ε are means over polarisations. The film is free-standing and has that mean ε, and the sunlight is AM1.5G. The sphere is far smaller than the wavelength, and a value for a range is a mean over photon energy.", "The 4f electrons of Tm are held in the core, so every transition from or to them is missing.", "The lowest plasmon is taken as the first energy at which ε₁ rises through zero with an ε₂ under 2, or under 5 if that zero is sharp. The strongest peak of energy loss can lie far higher. Over 8 eV ε₁ often grazes zero, so the plasmon can be many eV wide, and another zero could have counted. Its energy hasn't been tested against measurement.", "The remaining notes are on the crystal's structure and ground state.", "Tm is calculated as trivalent, with its 4f electrons held in the core, so their moment and levels are left out. Its PAW file is pslibrary's, regenerated with an added f projector that was set by agreement with VASP.", "The ground state's values with spin–orbit coupling are our DFT code's without it, plus the changes that VASP finds in r²SCAN, since our DFT code can't add it with our PAW files that hold 4f electrons in the core."], "structure": {"cell": {"a": 14.833, "b": 7.727, "c": 7.749}, "sites": [["Tm", "4a", 0, 0, 0], ["Tm", "16g", 0.1249, 0.1641, 0.336], ["Si", "8f", 0, 0.1349, 0.6338], ["Sb", "8d", 0.2051, 0, 0]], "relaxed_in": "r²SCAN", "starting_structure": "a measured one from the Crystallography Open Database"}, "values": {"unscreened_plasma_energy_of_free_electrons_eV": 2.1, "least_unscreened_plasma_energy_over_polarisations_eV": 1.4, "polarisation_of_plasmon_and_onset": "along b", "lowest_plasmon_eV": 15.57, "interband_onset_eV": null, "reflectance_percent": {"450 nm": 39, "550 nm": 46, "633 nm": 46, "650 nm": 46}, "permittivity_at_633_nm": {"ε1": 7.3, "ε2": 17}, "interband_ε2": {"0.5 eV": 28, "0.75 eV": 16, "1 eV": 20, "1.25 eV": 14, "1.5 eV": 13, "2 eV": 16, "3 eV": 10, "5 eV": 11}, "colour_CIELAB": {"L*": 73, "a*": -2, "b*": 7, "C*": 7}, "sunlight_absorbed_by_an_opaque_piece_percent": 55, "daylight_through_a_10_nm_film_percent": 29, "width_of_hyperbolic_range_eV": 0.0, "absorption_of_a_small_sphere_in_water_um2_per_um3": {"400 to 700 nm": 15, "700 to 1350 nm": 5.6}, "mean_interband_ε2_from_800_to_2500_nm": 17}, "ground_state": {"method": "r²SCAN", "program": "our DFT code", "energy_above_hull_meV_per_atom": 0, "magnetic_order_without_4f_moments": "none"}, "notes_on_the_results": {"notes": ["The free electrons' plasma energy is 2.10 eV (1.4 along a, 2.5 along b and 2.3 along c). The plasmon is given for light polarised along b, where the crystal conducts best. That polarisation's ε₁ first rises through zero at 0.68 eV, but with an ε₂ of 16 that is too damped to count as a plasmon. The lowest zero that is sharp, or has little loss, is the plasmon at 15.57 eV.", "Up to 8 eV, the mean ε₂ of the transitions between bands has a local peak of 16 at 1.9 eV. For light polarised along b, the ε₂ of the transitions between bands is already over 1 at 0.3 eV, the lowest energy that is looked at, so no onset is given. A clear window, in which it stays under 1 just above the plasmon, is looked for only where the plasmon lies under 5 eV.", "The absorption of a small sphere of it in water has no strong, clear peak between 0.5 and 5 eV, but rises to 46 μm² per μm³ by 5 eV. The sphere's plasmon needs ε₁ near −3.5 and a small ε₂.", "From 0.3 eV, the lowest energy that is looked at, to 0.68 eV, ε₁ is negative for one polarisation and positive for another, and that is the widest of several such stretches. But to count as hyperbolic it has to be larger in size than ε₂ in both, and no such range is 0.05 eV wide. Within that stretch it comes nearest at 0.44 eV, where ε is 10 + 36i along a, −26 + 35i along b and −13 + 37i along c."]}, "run_times": {"this_property": ["Our DFT code, r²SCAN single point with independent-particle optics (18 atoms, 144 k-points, 173 empty bands): 64 min on 16 vCPUs (AMD EPYC)."]}}